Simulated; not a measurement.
{"material": "amorphous SiO₂/largely crystalline HfO₂ with an oxide layer of 50% Al and 50% Sc", "family": "dipole layers between amorphous silica and largely crystalline hafnia", "design": {"dopant": "Sc", "codopant": "Al", "share": 50}, "added_cations_1e14_per_cm2": {"Al": 3.63, "Sc": 3.63}, "method": "Learned potentials made this structure. NEP89 quenched the two films, and PET-MAD relaxed them, and then, with every mass set to 25 u, melted the middle of the stack at 5000 K, held it at 3200 K for 4.5 ps, cooled it to 1400 K in 9 ps and then to 100 K, and relaxed it. r²SCAN at 500 eV (PAW, Γ point, dipole correction) then relaxed it for up to 12 steps, towards 0.12 eV/Å. Atoms tagged 0 stayed where the potentials put them, and those tagged 2 moved as one body. The undoped stacks' and crystalline oxides' values were calculated beforehand in the DFT code, with the same PAW files. A threshold shift is the vacuum step of a blank, which is the same stack with a layer of HfO₂, less this stack's.", "check_against_measurements": "This method missed its check: for six elements, differences between mean shifts were 0.32 V off, where 0.25 was allowed and predicting no change gives 0.44. That supports a large change's direction, and not its size. The other quantities are unchecked. Measured with Al alone, in other stacks: +40 mV for each 10¹⁴/cm² (Suarez-Segovia et al., IEEE Electron Device Letters), and +0.12 V for 0.56 nm of its oxide (Zheng et al., IEEE Transactions on Electron Devices, 2022). Measured with Sc alone, in other stacks: −0.05 V for a whole film of its oxide, with fixed charge taken out (Adachi et al., ECS Transactions 11(4), 157, 2007).", "limits": "There is no silicon channel, gate metal or fixed charge, and the layer was put at the interface by hand. The potentials have no explicit long-range electrostatics. PET-MAD's energies favour large dipoles more than r²SCAN's do, so it probably exaggerates differences between layers. The slab's free faces can set its gap. The melt's height is fixed by an assumed volume for each oxide, which the added thickness mostly repeats.", "note": "This is one small glass. Its step scatters from glass to glass by 0.6 to 1.2 V, depending on the layer, so only the mean of many is a prediction. A state's shares are as the DFT code divides it among the atoms, and another division would give other shares.", "zero_of_the_shifts": "The blank only adds HfO₂ to HfO₂, which should shift nothing, yet its vacuum step lies 0.26 ± 0.05 V from that of the stack with no layer, for an unknown cause. So the zero of these shifts is unsure by about that much, and those from the blank were mostly more negative than the measured ones. This layer's mean shift is negative from the blank and positive from the stack with no layer, so the calculation doesn't show which way it moves a threshold.", "threshold_shift_of_all_cells_V": {"mean": -0.108, "standard_error": 0.071, "cells": 127, "mean_from_the_stack_with_no_layer": 0.156}, "r2SCAN": {"vacuum_step_hafnia_less_silica_eV": -1.44, "slab_gap_eV": 4.225, "highest_filled_state_shares": {"Si": 0.0, "O": 0.95, "Hf": 0.05, "Al": 0.0, "Sc": 0.0}, "lowest_empty_state_shares": {"Si": 0.0, "O": 0.26, "Hf": 0.13, "Al": 0.0, "Sc": 0.6}, "threshold_shift_V": -0.04, "largest_force_left_eV_per_angstrom": 0.1, "dopants": {"Al": {"effective_coordination_number": 4.23, "oxygen_bond_angstrom": 1.811, "share_of_its_oxygens_on_Si": 0.35, "share_of_its_oxygens_on_Hf": 0.71}, "Sc": {"effective_coordination_number": 4.61, "oxygen_bond_angstrom": 2.089, "share_of_its_oxygens_on_Si": 0.45, "share_of_its_oxygens_on_Hf": 0.65}}, "Si_O_Si_bridges": 41, "oxygens_on_one_Si": 14, "O_O_bonds": 0}, "structure_from_the_learned_potentials": {"cell_angstrom": [10.5, 10.5, 28.0], "elements": "Si O Si O O O O O O Si O O Si O O O Si O O O Si O O O Si O O O O O Si O Si Si Si Si Si Si O O O O O Si Si O O O Si O O Si O Si Si O O Si O Si O O O O Si O O O O O Si O O Hf O O O O O O O O Hf Hf O Hf O O Hf O O O O O O O O O Hf Hf Hf Hf Hf Hf Hf O Hf O O O O O Hf Hf Hf Hf O O O Hf O O O Hf O O O Hf O O O O O Hf Hf O O O O Hf O Hf O O Al O Sc Al Sc O O O O O O O O O O Sc Sc Al O Al", "tags": "00101001100001000111111100000101000011100011011011010110011001000110111021122122111211212121211222121211122111121121221122221122221212211212122111111111111111111111", "positions_angstrom": [[4.132, 8.754, 5.774], [2.688, 8.373, 5.072], [1.759, 0.753, 12.28], [7.721, 10.191, 6.135], [9.613, 8.318, 11.675], [3.812, 10.216, 6.382], [1.936, 1.716, 5.892], [4.435, 2.356, 10.135], [7.55, 6.513, 12.272], [5.612, 3.394, 6.486], [0.353, 2.418, 7.982], [10.269, 0.332, 6.488], [8.254, 7.881, 8.309], [2.023, 3.33, 9.833], [8.756, 3.938, 7.744], [3.432, 5.638, 8.192], [9.342, 2.672, 8.575], [2.301, 0.846, 10.723], [7.358, 8.11, 14.913], [9.464, 3.009, 10.123], [3.435, 8.031, 11.459], [5.187, 4.907, 10.224], [8.692, 3.932, 12.517], [1.47, 5.988, 9.685], [0.407, 1.832, 6.444], [3.043, 1.366, 8.161], [9.001, 9.326, 8.292], [4.945, 4.82, 6.062], [0.233, 7.231, 5.393], [2.978, 10.309, 17.285], [9.237, 6.753, 5.832], [3.262, 7.88, 9.847], [8.638, 3.799, 6.117], [2.546, 6.866, 8.817], [3.883, 5.871, 6.637], [1.753, 7.31, 5.919], [1.707, 4.693, 10.647], [8.339, 2.88, 11.294], [5.624, 0.616, 13.431], [9.83, 2.774, 5.616], [2.514, 5.866, 5.742], [5.71, 3.415, 8.09], [0.455, 4.694, 11.643], [4.084, 7.783, 15.42], [7.04, 8.724, 5.916], [6.945, 3.102, 10.504], [2.068, 7.901, 12.289], [8.46, 1.379, 8.097], [5.588, 3.416, 9.704], [1.368, 2.218, 12.755], [4.424, 7.41, 6.662], [8.124, 7.728, 11.392], [5.634, 8.903, 5.112], [4.525, 5.268, 11.639], [10.064, 4.779, 12.964], [9.16, 6.843, 7.455], [8.917, 5.226, 5.404], [2.909, 1.964, 9.687], [7.944, 7.426, 9.811], [3.354, 1.25, 6.593], [6.888, 8.104, 7.437], [2.96, 4.947, 11.639], [7.098, 3.296, 5.82], [4.581, 2.198, 6.081], [8.854, 0.055, 7.247], [2.944, 0.298, 13.342], [8.385, 1.362, 11.785], [1.863, 7.658, 7.539], [4.593, 6.896, 11.919], [4.68, 8.843, 14.257], [4.397, 10.125, 13.213], [8.114, 7.74, 5.169], [9.238, 1.445, 22.874], [6.833, 8.829, 16.848], [0.03, 1.497, 18.716], [6.429, 1.443, 22.924], [9.239, 4.947, 22.871], [8.24, 8.473, 19.333], [1.499, 3.194, 21.112], [3.994, 8.444, 22.875], [6.098, 9.846, 18.452], [0.062, 4.985, 19.111], [1.872, 8.449, 17.493], [0.033, 10.192, 22.5], [2.775, 4.906, 19.334], [4.018, 3.3, 18.757], [3.989, 1.45, 22.87], [6.41, 2.978, 14.952], [7.866, 1.444, 21.401], [2.846, 1.435, 19.281], [4.03, 6.693, 20.915], [10.476, 6.495, 16.81], [9.244, 8.446, 22.874], [6.314, 0.334, 16.184], [8.072, 4.941, 19.225], [3.986, 4.947, 22.875], [6.428, 4.943, 22.925], [4.024, 3.201, 20.915], [4.857, 4.298, 14.75], [5.283, 6.694, 22.501], [9.083, 6.916, 15.337], [2.617, 4.945, 21.399], [9.116, 3.211, 18.738], [9.253, 6.696, 18.76], [1.246, 4.945, 17.618], [6.749, 3.194, 21.111], [0.036, 6.694, 22.496], [8.183, 5.166, 15.158], [4.922, 7.966, 16.831], [8.01, 1.345, 19.272], [0.515, 10.014, 17.151], [9.275, 3.193, 20.917], [8.663, 3.318, 15.448], [1.598, 1.338, 17.492], [7.866, 4.944, 21.4], [4.243, 10.371, 18.844], [9.278, 10.193, 20.917], [1.179, 4.945, 22.922], [4.318, 9.364, 11.768], [9.585, 10.01, 18.832], [1.178, 1.443, 22.928], [6.435, 8.446, 22.926], [6.752, 10.193, 21.109], [5.278, 3.194, 22.498], [2.531, 6.502, 17.469], [8.525, 10.117, 17.099], [6.754, 6.696, 21.114], [5.286, 10.192, 22.499], [1.502, 10.195, 21.112], [4.028, 10.191, 20.918], [0.25, 8.249, 18.847], [9.278, 6.696, 20.914], [5.269, 1.743, 18.384], [2.621, 8.445, 21.401], [2.615, 1.445, 21.401], [10.093, 3.689, 16.932], [8.048, 7.209, 17.155], [1.505, 6.696, 21.107], [10.143, 6.34, 13.51], [0.029, 3.193, 22.501], [4.686, 6.363, 14.819], [7.87, 8.444, 21.402], [1.185, 8.443, 22.924], [3.156, 8.504, 19.138], [1.502, 2.797, 14.374], [2.536, 8.149, 15.556], [9.923, 10.493, 15.529], [6.873, 1.121, 17.812], [8.843, 10.245, 12.584], [3.083, 3.546, 14.73], [0.512, 10.209, 12.53], [0.89, 1.555, 15.539], [10.015, 8.772, 14.437], [0.03, 3.879, 14.285], [2.426, 3.218, 17.394], [8.466, 1.152, 14.553], [7.255, 8.978, 12.072], [7.856, 2.578, 17.159], [5.242, 4.53, 12.867], [4.07, 6.427, 18.711], [6.256, 7.541, 13.328], [6.612, 1.22, 14.723], [4.951, 4.807, 17.916], [0.431, 8.24, 12.878]]}, "structure_after_r2SCAN": {"cell_angstrom": [10.5, 10.5, 28.0], "elements": "Si O Si O O O O O O Si O O Si O O O Si O O O Si O O O Si O O O O O Si O Si Si Si Si Si Si O O O O O Si Si O O O Si O O Si O Si Si O O Si O Si O O O O Si O O O O O Si O O Hf O O O O O O O O Hf Hf O Hf O O Hf O O O O O O O O O Hf Hf Hf Hf Hf Hf Hf O Hf O O O O O Hf Hf Hf Hf O O O Hf O O O Hf O O O Hf O O O O O Hf Hf O O O O Hf O Hf O O Al O Sc Al Sc O O O O O O O O O O Sc Sc Al O Al", "tags": "00101001100001000111111100000101000011100011011011010110011001000110111021122122111211212121211222121211122111121121221122221122221212211212122111111111111111111111", "positions_angstrom": [[4.132, 8.754, 5.774], [2.688, 8.373, 5.072], [1.832, 0.748, 12.235], [7.721, 10.191, 6.135], [9.656, 8.34, 11.596], [3.812, 10.216, 6.382], [1.936, 1.716, 5.892], [4.481, 2.283, 10.135], [7.691, 6.426, 12.222], [5.612, 3.394, 6.486], [0.353, 2.418, 7.982], [10.269, 0.332, 6.488], [8.254, 7.881, 8.309], [2.105, 3.328, 9.814], [8.756, 3.938, 7.744], [3.432, 5.638, 8.192], [9.342, 2.672, 8.575], [2.313, 0.793, 10.665], [7.408, 8.034, 14.76], [9.464, 2.987, 10.121], [3.492, 8.072, 11.356], [5.11, 4.858, 10.261], [8.731, 3.818, 12.549], [1.534, 5.995, 9.744], [0.407, 1.832, 6.444], [3.043, 1.366, 8.161], [9.001, 9.326, 8.292], [4.945, 4.82, 6.062], [0.233, 7.231, 5.393], [3.127, 10.26, 17.104], [9.237, 6.753, 5.832], [3.305, 7.922, 9.757], [8.638, 3.799, 6.117], [2.546, 6.866, 8.817], [3.883, 5.871, 6.637], [1.753, 7.31, 5.919], [1.773, 4.664, 10.658], [8.325, 2.842, 11.265], [5.711, 0.63, 13.256], [9.83, 2.774, 5.616], [2.514, 5.866, 5.742], [5.71, 3.415, 8.09], [0.438, 4.617, 11.534], [4.168, 7.827, 15.269], [7.04, 8.724, 5.916], [6.949, 3.153, 10.497], [2.123, 7.976, 12.189], [8.46, 1.379, 8.097], [5.575, 3.405, 9.704], [1.517, 2.242, 12.66], [4.424, 7.41, 6.662], [8.179, 7.688, 11.36], [5.634, 8.903, 5.112], [4.529, 5.244, 11.712], [10.106, 4.742, 12.873], [9.16, 6.843, 7.455], [8.917, 5.226, 5.404], [2.95, 1.938, 9.682], [7.961, 7.384, 9.79], [3.354, 1.25, 6.593], [6.888, 8.104, 7.437], [2.962, 4.888, 11.744], [7.098, 3.296, 5.82], [4.581, 2.198, 6.081], [8.854, 0.055, 7.247], [3.034, 0.263, 13.265], [8.316, 1.3, 11.666], [1.863, 7.658, 7.539], [4.588, 6.905, 11.838], [4.799, 8.837, 14.105], [4.502, 10.118, 13.063], [8.114, 7.74, 5.169], [9.496, 1.407, 22.654], [6.96, 8.809, 16.639], [0.207, 1.464, 18.523], [6.687, 1.404, 22.704], [9.497, 4.909, 22.651], [8.441, 8.437, 19.129], [1.757, 3.155, 20.892], [4.253, 8.405, 22.655], [6.301, 9.821, 18.28], [0.341, 4.966, 18.889], [2.008, 8.439, 17.314], [0.292, 10.154, 22.28], [3.209, 4.899, 19.12], [4.154, 3.225, 18.457], [4.248, 1.412, 22.65], [6.519, 2.948, 14.823], [8.125, 1.406, 21.181], [3.069, 1.419, 19.048], [4.288, 6.654, 20.695], [10.57, 6.461, 16.597], [9.503, 8.407, 22.654], [6.409, 0.288, 15.994], [8.301, 4.903, 19.0], [4.244, 4.909, 22.655], [6.686, 4.905, 22.705], [4.282, 3.162, 20.695], [4.943, 4.316, 14.963], [5.542, 6.656, 22.281], [9.143, 6.895, 15.153], [2.876, 4.907, 21.179], [9.295, 3.143, 18.511], [9.444, 6.664, 18.546], [1.331, 4.916, 17.292], [7.008, 3.156, 20.891], [0.294, 6.656, 22.276], [8.208, 5.152, 15.035], [4.993, 7.998, 16.707], [8.216, 1.279, 19.058], [0.642, 9.986, 16.947], [9.534, 3.154, 20.697], [8.707, 3.306, 15.223], [1.746, 1.278, 17.289], [8.124, 4.906, 21.18], [4.442, 10.333, 18.628], [9.536, 10.154, 20.697], [1.438, 4.906, 22.702], [4.386, 9.397, 11.614], [9.735, 9.984, 18.615], [1.437, 1.405, 22.708], [6.694, 8.407, 22.706], [7.011, 10.155, 20.889], [5.537, 3.156, 22.278], [2.634, 6.487, 17.297], [8.64, 10.11, 16.894], [7.012, 6.657, 20.894], [5.544, 10.154, 22.279], [1.761, 10.156, 20.892], [4.287, 10.152, 20.698], [0.425, 8.221, 18.644], [9.537, 6.657, 20.694], [5.47, 1.7, 18.185], [2.88, 8.407, 21.181], [2.873, 1.406, 21.181], [10.182, 3.678, 16.721], [8.173, 7.199, 17.0], [1.763, 6.658, 20.887], [10.199, 6.293, 13.396], [0.288, 3.154, 22.281], [4.759, 6.402, 14.745], [8.129, 8.406, 21.182], [1.444, 8.404, 22.704], [3.353, 8.437, 18.941], [1.623, 2.834, 14.265], [2.61, 8.151, 15.375], [10.063, 10.495, 15.318], [7.062, 1.048, 17.605], [8.787, 10.208, 12.499], [3.164, 3.594, 14.708], [0.543, 10.259, 12.542], [1.016, 1.545, 15.375], [10.077, 8.728, 14.327], [0.131, 3.868, 14.184], [2.479, 3.168, 17.251], [8.539, 1.071, 14.361], [7.266, 8.88, 12.038], [8.015, 2.507, 16.965], [5.367, 4.729, 12.967], [4.219, 6.481, 18.44], [6.255, 7.249, 13.267], [6.689, 1.208, 14.551], [4.927, 4.562, 17.101], [0.505, 8.334, 12.762]]}, "run_times": ["melt and quench of 2 cells with the learned potential PET-MAD, 64 runs (164 atoms): 2,060 to 5,225 s each on 4 vCPUs (AMD EPYC, Intel Xeon).", "r²SCAN relaxation, 128 runs (164 atoms): 98 to 963 s each on 16 vCPUs (AMD EPYC, Intel Xeon).", "HSE06 single point, 4 runs (164 atoms): 377 to 1,376 s each on 16 vCPUs (AMD EPYC, Intel Xeon)."]}